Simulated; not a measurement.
{"formula": "ZnNiSnF6", "space_group": "P312", "property": "electric field gradients and quadrupole couplings", "method": {"name": "r²SCAN+U (U = 2.4 eV on Ni)", "program": "our DFT code", "known_error": "In our tests on 74 crystals, none a known magnet or with a U, 83 quadrupole couplings lay typically 10% from the measured ones, but small ones can be far off, and in four salts with nearly degenerate d orbitals Fe's Mössbauer splittings were mostly 1.6 to 3 times too large."}, "notes": ["The gradients are for atoms at rest. Vzz is the tensor's principal value of largest size. A coupling is the size of eQVzz/h, for the isotope's tabulated quadrupole moment Q (Stone, IAEA, INDC(NDS)-0833, 2021).", "Spin–orbit coupling is left out, which can move the gradients at and beside Sn. In our tests it moved some heavy elements' by next to nothing, and Bi's in Bi₂Se₃ by over half.", "The gradient at Ni is less sure than the known error says. In our repeats of gradients over 0.3 × 10²¹ V/m² that passed our other checks, our DFT code's and VASP's sizes differed by over a quarter at 17 of 48 sites of Ni and 12 of 44 of Ir, against 4% of all others.", "The gradients are those of the magnetic state, whose order, uneven filling of the orbitals or slight distortion can give a site a gradient or an asymmetry that the structure's symmetry forbids. Where it makes a site's atoms differ, the largest is given. An NQR line leaves out the hyperfine field of that order, which would split it.", "The remaining notes are on the crystal's structure and ground state.", "In our tests on five chlorides and bromides, the gap in r²SCAN with a U was up to 1.5 eV too narrow. We have tested no fluoride, whose gap may be several eV too narrow.", "r²SCAN+U can choose the wrong magnetic order, or give one to a crystal that really has none."], "structure": {"cell": {"a": 5.299, "c": 5.13}, "sites": [["Zn", "1a", 0, 0, 0], ["Ni", "1c", "1/3", "2/3", 0], ["Sn", "1f", "2/3", "1/3", 0.5], ["F", "6l", 0.0306, 0.3365, 0.7852]], "relaxed_in": "r²SCAN+U (U = 2.4 eV on Ni)", "starting_structure": "a calculated one from the Alexandria database"}, "values": {"sites": {"Zn": {"Vzz_1e21_V_per_m2": 1.09, "asymmetry": 0.0, "Vzz_axis": "along c", "isotope": "67Zn", "quadrupole_coupling_size_MHz": 3.21, "highest_NQR_line_MHz": 0.962}, "Ni": {"Vzz_1e21_V_per_m2": 0.169, "asymmetry": 0.01, "isotope": "61Ni", "quadrupole_coupling_size_MHz": 0.663, "highest_NQR_line_MHz": 0.331}, "Sn": {"Vzz_1e21_V_per_m2": -2.04, "asymmetry": 0.0}, "F": {"Vzz_1e21_V_per_m2": -6.96, "asymmetry": 0.15}}}, "ground_state": {"method": "r²SCAN+U", "program": "our DFT code", "energy_above_hull_meV_per_atom": 49, "magnetic_order": "antiferromagnetic"}, "run_times": {"this_property": ["Our DFT code, r²SCAN+U single point with electric field gradients (18 atoms, 192 k-points, spin-polarised): 20 s on 16 vCPUs (AMD EPYC)."]}}